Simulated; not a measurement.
{"formula": "La6SbAs2Se3", "space_group": "C2/m", "property": "electric field gradients and quadrupole couplings", "method": {"name": "r²SCAN+rVV10", "program": "dft", "known_error": "In our tests on 74 crystals, 83 quadrupole couplings of various elements lay typically 10% from the measured ones, and within 25% four times in five, though small ones can be far off."}, "notes": ["The gradients are for atoms at rest. Vzz is the tensor's principal value of largest size. A coupling is the size of eQVzz/h, for the isotope's tabulated quadrupole moment Q (Stone, IAEA, INDC(NDS)-0833, 2021). A site's number counts its element's sites in the structure's order.", "Spin–orbit coupling is left out, which can move the gradients at and beside Sb. In our tests it moved some heavy elements' by next to nothing, and Bi's in Bi₂Se₃ by over half."], "caution": "Some of these results are doubtful; see the notes after them.", "structure": {"cell": {"a": 19.06, "b": 4.381, "c": 8.756, "beta": 103.03}, "sites": [["La", "4i", 0.169, 0, 0.5785], ["La", "4i", 0.1702, 0, 0.0932], ["La", "4i", 0.4968, 0, 0.7402], ["Sb", "2a", 0, 0, 0], ["As", "4i", 0.3324, 0, 0.6655], ["Se", "2c", 0, 0, 0.5], ["Se", "4i", 0.3351, 0, 0.1669]], "relaxed_in": "r²SCAN+rVV10", "starting_structure": "a calculated one from the Alexandria database"}, "values": {"sites": {"La1": {"Vzz_1e21_V_per_m2": 0.64, "asymmetry": 0.06, "isotope": "139La", "quadrupole_coupling_size_MHz": 3.17, "highest_NQR_line_MHz": 0.679}, "La2": {"Vzz_1e21_V_per_m2": -1.54, "asymmetry": 0.28, "isotope": "139La", "quadrupole_coupling_size_MHz": 7.65, "highest_NQR_line_MHz": 1.63}, "La3": {"Vzz_1e21_V_per_m2": 1.57, "asymmetry": 0.56, "isotope": "139La", "quadrupole_coupling_size_MHz": 7.84, "highest_NQR_line_MHz": 1.62}, "Sb": {"Vzz_1e21_V_per_m2": 1.56, "asymmetry": 0.24, "isotope": "121Sb", "quadrupole_coupling_size_MHz": 20.5, "highest_NQR_line_MHz": 6.08}, "As": {"Vzz_1e21_V_per_m2": 1.14, "asymmetry": 0.12, "Vzz_axis": "at 59° to its shortest bond (to La)", "isotope": "75As", "quadrupole_coupling_size_MHz": 8.55, "highest_NQR_line_MHz": 4.28}, "Se1": {"Vzz_1e21_V_per_m2": 2.15, "asymmetry": 0.93}, "Se2": {"Vzz_1e21_V_per_m2": -1.9, "asymmetry": 0.13}}}, "ground_state": {"method": "r²SCAN+rVV10", "program": "dft", "energy_above_hull_meV_per_atom": 13, "magnetic_order": "none"}, "notes_on_the_results": {"notes": ["At As, a coarser mesh of k-points changes the gradient by 7%.", "By Löwdin's projections, As's p orbital along the axis of Vzz holds 1.32 electrons, and the two across it 1.31 each on average. These counts move charge from anions to cations, so they compare only between sites with like neighbours, and to about 0.03 electron. In our tests an imbalance of under 0.2 electron followed the gradient poorly.", "At La1, La2, La3, Sb, Se1 and Se2, a coarser mesh of k-points may change the gradient by up to a quarter, or by 0.04 × 10²¹ V/m² where it is small.", "Where the asymmetry is near 1, Vzz's sign and axis say little."]}, "run_times": {"this_property": ["r²SCAN+rVV10 single point with electric field gradients, 2 runs (12 atoms): 22 s (288 k-points) and 38 s (648 k-points) on 16 vCPUs (AMD EPYC).", "r²SCAN+rVV10 single point (12 atoms, 288 k-points): 35 s on 16 vCPUs (AMD EPYC).", "Together these used 25 vCPU-minutes."]}}